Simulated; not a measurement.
{"formula": "Rb6US6", "space_group": "R-3", "property": "relaxed structure and formation energy", "method": {"name": "r²SCAN+rVV10", "program": "dft", "known_error": "On compounds of Pa to Cm in our tests, with or without rVV10, it missed over 50 measured formation enthalpies by 0.07 to 0.08 eV per atom and 147 volumes by 2.2% on average. Its competing phases and elements may have used any of our builds. Put on one zero, their energies agreed within 0.13 meV per atom in nine of ten, but about one magnetic run in fifty ended in another state."}, "notes": ["A learned potential took the relaxation's first steps, and DFT finished it. No distortion of lower symmetry was looked for, except any that an order of spins or orbitals brings, so the crystal may be unstable against one.", "The values with spin–orbit coupling rest on a further run, with no atom moved. All the others leave it out. With Pa to Cm we haven't tested the coupling's effect on the formation energy against measurement, and it can differ much between functionals and between programs.", "The hull is built from a list of measured and predicted phases of these elements, in the same method. Most of those were relaxed by a learned potential and then loosely by DFT, which in a few left the potential's cell as it was.", "In our tests the cohesive energies of Th to Cm missed by up to 1 eV per atom.", "The formation energy is relative to bcc Rb, α-U and orthorhombic S₈.", "Our list of phases has no other structure of this formula, so none was compared.", "Uranium has no stable isotope, so this crystal is radioactive.", "The gap in r²SCAN+rVV10 is typically 20 to 30% too narrow, by our tests.", "With spin–orbit coupling a gap in r²SCAN+rVV10 is usually too narrow, so it needn't be nearer the real one than the gap without."], "caution": "Some of these results are doubtful; see the notes after them.", "values": {"formation_energy_eV_per_atom": -1.462, "energy_above_hull_meV_per_atom": 0, "cohesive_energy_eV_per_atom": 3.73, "band_gap_eV": 1.23, "gap_is_direct": true, "least_direct_gap_eV": 1.23, "density_g_per_cm3": 4.03, "volume_Å3_per_atom": 29.93, "magnetic_order": "none", "formation_energy_with_spin_orbit_eV_per_atom": -1.476, "band_gap_with_spin_orbit_eV": 1.07, "least_direct_gap_with_spin_orbit_eV": 1.07, "dimensions_of_bonding": 3, "is_polar": false, "nearest_neighbours_Å": {"U–S": 2.6, "Rb–S": 3.18}, "neighbours": {"Rb": "6 S at 3.18 to 3.59 Å and 2 Rb at 3.52 Å", "U": "6 S at 2.60 Å [US₆ octahedron]", "S": "1 U at 2.60 Å and 6 Rb at 3.18 to 3.59 Å"}, "lowest_mixture_of_other_formulas": [{"formula": "Rb3US4", "space_group": "P2/c", "share_of_atoms": 0.615, "formation_energy_eV_per_atom": -1.603, "structure_is_from": "Alexandria"}, {"formula": "Rb2S", "space_group": "Fm-3m", "share_of_atoms": 0.231, "formation_energy_eV_per_atom": -1.227, "structure_is_from": "the Materials Project"}, {"formula": "Rb2S2", "space_group": "P-62m", "share_of_atoms": 0.154, "formation_energy_eV_per_atom": -1.103, "structure_is_from": "the Materials Project"}], "energy_above_that_mixture_meV_per_atom": -23}, "structure": {"cell": {"a": 13.049, "c": 7.916}, "sites": [["Rb", "18f", 0.055, 0.2696, 0.6181], ["U", "3a", 0, 0, 0], ["S", "18f", 0.031, 0.1774, 0.1853]], "relaxed_in": "r²SCAN+rVV10", "before_relaxation": {"source": "a guess, made by putting other elements into another crystal's structure, and relaxing or resizing it with learned potentials", "space_group": "R-3", "cell": {"a": 12.398, "c": 10.065}, "sites": [["Rb", "18f", 0.0465, 0.2593, 0.6575], ["U", "3a", 0, 0, 0], ["S", "18f", 0.036, 0.1851, 0.1518]]}}, "notes_on_the_results": {"notes": ["The crystal's relaxation moved far from the starting structure.", "No moments survive from a start with parallel spins.", "The band gap is direct, at a point near k = (0.2, −0.04, 0.55). The conduction bands are as low at the zone-boundary point k = (0, 1, 0.5), to within 0.01 eV. Here k is in the reciprocal axes of the conventional cell."]}, "run_times": {"relaxation_and_ground_state": ["The learned potential PET-OMat, first guess at the structure, which DFT may not use (13 atoms): 10 s on 4 vCPUs (Intel Xeon).", "r²SCAN+rVV10 single point, 2 runs (13 atoms, 3×3×3 k-mesh): 11 s and 16 s (spin-polarised) on 4 vCPUs (Intel Xeon).", "r²SCAN+rVV10 single point (13 atoms, 5×5×5 k-mesh): 9 s on 16 vCPUs (Intel Xeon).", "r²SCAN+rVV10 relaxation, 2 runs (13 atoms, 3×3×3 k-mesh): 14 s (2 steps) and 64 s (10 steps) on 16 vCPUs (AMD EPYC).", "r²SCAN+rVV10 single point with band energies, 2 runs (13 atoms, 3×3×3 k-mesh): 6 s (bands at 30 k-points) and 7 s (bands at 33 k-points) on 16 vCPUs.", "r²SCAN+rVV10 single point with band energies (13 atoms, 3×3×3 k-mesh, bands at 20 k-points): 24 s on 4 vCPUs (Intel Xeon).", "r²SCAN+rVV10+SOC single point with band energies, 2 runs (13 atoms, 3×3×3 k-mesh): 10 s (with a search for the band edges over many further k-points) and 17 s (bands at 10 k-points) on 16 vCPUs (Intel Xeon).", "Together these used 38 vCPU-minutes."]}}